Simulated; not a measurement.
{"formula": "Na4MoO5", "space_group": "P-1", "property": "Bader charges", "method": {"name": "r²SCAN, with Bader's analysis of the density", "program": "our DFT code", "known_error": "In our tests on over 100 crystals, our DFT code's and VASP's mean charges of an element differed by 0.01 e in the median, and by about 0.3 e at most, in perchlorates, where our DFT code's match a calculation with all the electrons."}, "notes": ["Sites are numbered by element in the order of the structure's list, and are given only where an element's atoms differ by 0.05 e or more.", "A Bader charge is not an oxidation state: in a salt it's usually smaller, and in an alloy it also counts how the atoms share the space.", "Our own script averages the atoms' charges, and gives any maximum of the density on a bond between two like atoms of a non-metal or metalloid to those atoms.", "The remaining notes are on the crystal's structure and ground state.", "In a wide-gap oxide of Ti, V, Nb, Ta, Mo or W, the gap in r²SCAN is typically 0 to 15% below the measured edge of absorption, by our tests."], "values": {"mean_charges_e": {"Na": 0.87, "Mo": 2.74, "O": -1.25}, "charges_of_unlike_sites_e": {"O1": -1.22, "O2": -1.19, "O3": -1.31, "O4": -1.28, "O5": -1.27, "O6": -1.23, "O7": -1.17, "O8": -1.28, "O9": -1.23, "O10": -1.27}, "mean_basin_volumes_Å3": {"Na": 8.1, "Mo": 9.7, "O": 16.5}}, "structure": {"cell": {"a": 5.617, "b": 9.912, "c": 9.935, "alpha": 113.28, "beta": 96.46, "gamma": 96.24}, "sites": [["Na", "1a", 0, 0, 0], ["Na", "1h", 0.5, 0.5, 0.5], ["Na", "2i", -0.0023, 0.6017, 0.4012], ["Na", "2i", 0.0153, 0.805, 0.1949], ["Na", "2i", 0.2188, 0.5484, 0.9339], ["Na", "2i", 0.2428, 0.946, 0.5375], ["Na", "2i", 0.2635, 0.3558, 0.1576], ["Na", "2i", 0.2817, 0.1521, 0.3589], ["Na", "2i", 0.4916, 0.8967, 0.0895], ["Mo", "2i", 0.2158, 0.785, 0.7523], ["Mo", "2i", 0.4796, 0.2998, 0.7377], ["O", "2i", 0.0608, 0.3555, 0.3499], ["O", "2i", 0.1168, 0.9589, 0.7729], ["O", "2i", 0.1379, 0.7716, 0.9303], ["O", "2i", 0.1933, 0.602, 0.1909], ["O", "2i", 0.1969, 0.1899, 0.5969], ["O", "2i", 0.3355, 0.729, 0.574], ["O", "2i", 0.3771, 0.3222, 0.9094], ["O", "2i", 0.3996, 0.883, 0.3179], ["O", "2i", 0.4048, 0.4672, 0.7119], ["O", "2i", 0.4568, 0.1513, 0.1495]], "relaxed_in": "r²SCAN", "starting_structure": "a measured one from the Crystallography Open Database"}, "ground_state": {"method": "r²SCAN", "program": "our DFT code", "energy_above_hull_meV_per_atom": 0, "magnetic_order": "none"}, "run_times": {"this_property": ["Our DFT code, r²SCAN single point with Bader charges (40 atoms, 96 k-points): 49 s on 16 vCPUs (AMD EPYC)."]}}